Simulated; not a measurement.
{"formula": "V2Mn3Al3", "space_group": "Immm", "property": "electric field gradients and quadrupole couplings", "method": {"name": "r²SCAN", "program": "dft", "known_error": "In our tests on 74 crystals, none a known magnet or with a U, 83 quadrupole couplings lay typically 10% from the measured ones, but small ones can be far off, and in four salts with nearly degenerate d orbitals Fe's Mössbauer splittings were mostly 1.6 to 3 times too large."}, "notes": ["The gradients are for atoms at rest. Vzz is the tensor's principal value of largest size. A coupling is the size of eQVzz/h, for the isotope's tabulated quadrupole moment Q (Stone, IAEA, INDC(NDS)-0833, 2021). A site's number counts its element's sites in the structure's order.", "The gradients are those of the magnetic state, whose order, uneven filling of the orbitals or slight distortion can give a site a gradient or an asymmetry that the structure's symmetry forbids. Where it makes a site's atoms differ, the largest is given. An NQR line leaves out the hyperfine field of that order, which would split it.", "The remaining notes are on the crystal's structure and ground state.", "r²SCAN can give a metal moments that are too large, or that the real one lacks, and can choose the wrong order.", "r²SCAN's large moments on Mn made several metals' volumes over 5% too large in our tests."], "caution": "Some of these results are doubtful; see the notes after them.", "structure": {"cell": {"a": 3.235, "b": 4.128, "c": 16.518}, "sites": [["V", "4i", 0, 0, 0.2562], ["Mn", "2a", 0, 0, 0], ["Mn", "4j", 0.5, 0, 0.3753], ["Al", "2c", 0.5, 0.5, 0], ["Al", "4j", 0.5, 0, 0.1274]], "relaxed_in": "r²SCAN", "starting_structure": "a calculated one from the Alexandria database"}, "values": {"sites": {"V": {"Vzz_1e21_V_per_m2": 1.21, "asymmetry": 0.89, "isotope": "51V", "quadrupole_coupling_size_MHz": 1.52, "highest_NQR_line_MHz": 0.298}, "Mn1": {"Vzz_1e21_V_per_m2": 3.36, "asymmetry": 0.21, "isotope": "55Mn", "quadrupole_coupling_size_MHz": 26.8, "highest_NQR_line_MHz": 7.96}, "Mn2": {"Vzz_1e21_V_per_m2": -2.44, "asymmetry": 0.46, "isotope": "55Mn", "quadrupole_coupling_size_MHz": 19.5, "highest_NQR_line_MHz": 5.62}, "Al1": {"Vzz_1e21_V_per_m2": -0.28, "asymmetry": 0.86, "Vzz_axis": "along a", "isotope": "27Al", "quadrupole_coupling_size_MHz": 0.992, "highest_NQR_line_MHz": 0.269}, "Al2": {"Vzz_1e21_V_per_m2": 0.69, "asymmetry": 0.17, "Vzz_axis": "along a", "isotope": "27Al", "quadrupole_coupling_size_MHz": 2.44, "highest_NQR_line_MHz": 0.727}}}, "ground_state": {"method": "r²SCAN", "program": "dft", "energy_above_hull_meV_per_atom": 30, "magnetic_order": "antiferromagnetic"}, "notes_on_the_results": {"notes": ["At Al1, a coarser mesh of k-points changes the gradient by 6%.", "By Löwdin's projections, Al1's p orbital along the axis of Vzz holds 0.90 electrons, and the two across it 0.85 each on average; Al2's p orbital along the axis of Vzz holds 0.86 electrons, and the two across it 0.91 each on average. These counts move charge from anions to cations, so they compare only between sites with like neighbours, and to about 0.03 electron. In our tests an imbalance of under 0.2 electron followed the gradient poorly.", "At V, Mn1 and Mn2, a coarser mesh of k-points may change the gradient by up to a quarter, or by 0.04 × 10²¹ V/m² where it is small.", "Where the asymmetry is near 1, Vzz's sign and axis say little."]}, "run_times": {"this_property": ["r²SCAN single point with electric field gradients, 2 runs (16 atoms, spin-polarised): 43 s (396 k-points) and 67 s (864 k-points) on 16 vCPUs (AMD EPYC).", "r²SCAN single point (16 atoms, 480 k-points, spin-polarised): 79 s on 16 vCPUs (AMD EPYC).", "Together these used 50 vCPU-minutes."]}}